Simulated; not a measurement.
{"formula": "TiNbVAl", "space_group": "F-43m", "property": "plasma frequency and Fermi velocity", "method": {"name": "r²SCAN", "program": "The DFT code and BoltzTraP2 26.3.1", "known_error": "In our tests on 28 metals, its plasma frequencies missed the measured ones by 13% in the median and were mostly too high, most of all in the magnets Fe and FeSn, at 1.7 and 2.6 times the measured."}, "notes": ["BoltzTraP2 interpolated the bands from 120 irreducible k-points. The sums over the Fermi surface are at 300 K, without spin–orbit coupling. The plasma frequency is Drude's, unscreened. All electrons are taken to have one mean free path λ, which isn't calculated. Correlations that make electrons heavier are left out.", "These are the figures of the magnetic order that is given, and can change much with that order.", "The remaining notes are on the crystal's structure and ground state.", "r²SCAN can give a metal moments that are too large, or that the real one lacks, and can choose the wrong order."], "structure": {"cell": {"a": 6.383}, "sites": [["Ti", "4a", 0, 0, 0], ["Nb", "4c", 0.25, 0.25, 0.25], ["V", "4b", 0.5, 0.5, 0.5], ["Al", "4d", 0.75, 0.75, 0.75]], "relaxed_in": "r²SCAN", "starting_structure": "a calculated one from the Alexandria database"}, "values": {"plasma_frequency_eV": 3.22, "rms_fermi_velocity_1e5_m_per_s": 4.43, "resistivity_times_mean_free_path_1e-16_ohm_m2": 21.1, "spin_polarisation_of_current_percent": -100}, "ground_state": {"method": "r²SCAN", "program": "dft", "energy_above_hull_meV_per_atom": 34, "magnetic_order": "ferrimagnetic"}, "notes_on_the_results": {"notes": ["The mean plasma frequency is 0.02 eV for the majority spin and 3.22 eV for the minority spin, which add in squares. In these sums the two spins have 0.00 and 0.33 states per eV and atom. With one relaxation time, the current's spin polarisation is 100%, in favour of the minority spin."]}, "run_times": {"this_property": ["r²SCAN single point with band energies, 2 runs (4 atoms, 15×15×15 k-mesh, spin-polarised): 23 s (bands at 47 k-points) and 26 s (bands at 120 k-points) on 4 vCPUs (AMD EPYC).", "r²SCAN single point with band energies (4 atoms, 15×15×15 k-mesh, bands at 320 k-points, spin-polarised): 12 s on 16 vCPUs (AMD EPYC).", "BoltzTraP2, band interpolation and Boltzmann transport, 2 runs (4 atoms, 4 bands): 5 s (120 irreducible k-points) and 6 s (47 irreducible k-points) on 4 vCPUs (AMD EPYC).", "Together these used 7.2 vCPU-minutes."]}}